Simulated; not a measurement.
{"formula": "BaV3O8", "space_group": "P-1", "property": "surface energy and band edges", "of": {"face": "(0 1 0)", "termination": "half a plane of Ba, with O at 0.56 Å beneath it as cut"}, "method": {"name": "r²SCAN+U (U = 1 eV on V) on a slab", "program": "dft"}, "notes": ["The cut leaves half of one plane on each side, and a face that ends in a whole plane can have very different values.", "The cut breaks 16.1 Ba–O (2.91 to 3.17 Å) and 5.4 V–O (1.72 Å) bonds per nm², for the two new faces together.", "In the slab, the orbitals that have a U started from the crystal's own filling. The free atoms were slightly shaken. The outer ions' other fillings weren't searched, and one may lie lower.", "The slab is bare and stoichiometric. A learned potential (PET-OMat) chose its cut and starting positions, from which r²SCAN+U relaxed it.", "The remaining notes are on the crystal's structure and ground state.", "r²SCAN+U can choose the wrong magnetic order, or give one to a crystal that really has none.", "A U can give moments to a compound with one d electron that really has none, as it does the metal SrVO₃, and VO₂, whose ions really pair.", "With a U, an order of the d orbitals can distort a crystal far more than it really does."], "caution": "Some of these results are doubtful; see the notes after them.", "structure": {"cell": {"a": 5.028, "b": 5.046, "c": 7.808, "alpha": 89.72, "beta": 71.23, "gamma": 60.32}, "sites": [["Ba", "1a", 0, 0, 0], ["V", "1g", 0, 0.5, 0.5], ["V", "2i", 0.4769, 0.7651, 0.2842], ["O", "2i", 0.1216, 0.758, 0.3437], ["O", "2i", 0.2156, 0.5245, 0.6477], ["O", "2i", 0.3642, 0.3169, 0.9441], ["O", "2i", 0.4076, 0.1292, 0.3394]], "relaxed_in": "r²SCAN+U (U = 1 eV on V)", "starting_structure": "a calculated one from the Alexandria database", "slab": {"atoms": 72, "thickness_A": 12.9, "surface_cell": {"a": 7.81, "b": 10.06, "gamma": 71.2}}}, "values": {"surface_energy_J_per_m2": null, "ionisation_energy_eV": null, "electron_affinity_eV": null}, "ground_state": {"method": "r²SCAN+U", "program": "dft", "energy_above_hull_meV_per_atom": 54, "magnetic_order": "ferromagnetic", "kind_of_order_is_decided_in_this_method": false}, "notes_on_the_results": {"notes": ["The slab, or the cell that it's set against, may not have kept the crystal's state of spins and orbitals. More than 3.5 Å below the face, neighbouring atoms move 0.5 Å against each other as the slab relaxes, so it may no longer be a piece of this crystal. So its figures are unreliable, and none is given as a value.", "The remaining notes are on the crystal's structure and ground state.", "The crystal's relaxation began in space group R-3 with 12 atoms in the primitive cell, and didn't keep that symmetry.", "The crystal lies 54 meV per atom above another structure of this formula, one from the Materials Project in space group P2_1/m.", "The magnetic order is undecided, since the lowest states are too close to rank with confidence."], "on_the_method": {"known_error": "None applies, since it gives no value."}}, "run_times": {"this_property": ["The learned potential PET-OMat, first guess at the structure, which DFT may not use (12 atoms): 16 s on 4 vCPUs (AMD EPYC).", "The learned potential PET-OMat, screening and relaxations of candidate slabs, 3 runs (at most 96 atoms): from 2.5 min (1 face) to 12 min (17 faces) on 16 vCPUs (AMD EPYC), summing to 18 min.", "r²SCAN+U relaxation in a fixed cell, 9 runs (spin-polarised): from 26 s (12 atoms, 96 k-points, 7 steps) to 5.6 min (72 atoms, 6 k-points, cell with vacuum, 15 steps) on 16 vCPUs (AMD EPYC), summing to 21 min.", "r²SCAN+U single point, 13 runs (spin-polarised): from 8 s (12 atoms, 96 k-points) to 2.5 min (72 atoms, 18 k-points, cell with vacuum) on 16 vCPUs (AMD EPYC), summing to 10 min.", "r²SCAN+U single point with band energies, 2 runs (72 atoms, bands at 22 k-points, spin-polarised, cell with vacuum): 3.0 min (12 k-points) and 3.8 min (18 k-points) on 16 vCPUs (AMD EPYC).", "r²SCAN+U single point with band energies (12 atoms, 48 k-points, bands at 1 k-point, spin-polarised): 14 s on 4 vCPUs (AMD EPYC).", "HSE06 single point with band energies (12 atoms, 48 k-points, bands at 3 k-points, spin-polarised): 35 s on 16 vCPUs (AMD EPYC).", "HSE06 single point, 2 runs (48 atoms, spin-polarised, cell with vacuum): 60 min (6 k-points) and 3.6 h (8 k-points) on 16 vCPUs (AMD EPYC).", "Together these used 89 vCPU-hours.", "These runs were for 4 cuts of its faces together."]}}